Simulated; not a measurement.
{"formula": "Nb3Sn", "space_group": "Pm-3n", "property": "the elastic constants, and the bulk, shear and Young's moduli", "method": {"name": "small strains, starting from the crystal as relaxed in SCAN", "program": "VASP 6.6.1", "run_in": "SCAN", "as_run": ["VASP strained the relaxed crystal, in SCAN."], "in_general": "The cell is strained slightly along each independent direction, its atoms are relaxed, and the elastic constants are read from the stresses, in the ground state's own method and magnetic order. The moduli are Hill's means for a dense polycrystal at 0 K. They say how a perfect crystal gives at first, and nothing of when it yields or breaks. Our DFT code, VASP or ABINIT gives the forces and stresses, and our own scripts fit the constants to them. Outside our DFT code they also relax the atoms, and they correct VASP's stress for its cutoff."}, "notes": ["VASP strained the relaxed crystal, in SCAN."], "caution": "Some of these results are doubtful; see the notes after them.", "structure": {"cell": {"a": 5.293}, "sites": [["Nb", "6c", 0.25, 0, 0.5], ["Sn", "2a", 0, 0, 0]], "relaxed_in": "SCAN", "starting_structure": "a measured one from the Crystallography Open Database"}, "values": {"bulk_modulus_in_GPa": null, "shear_modulus_in_GPa": null, "Young's_modulus_in_GPa": null}, "notes_on_the_results": {"notes": ["Stiffness: no reliable result. A strained cell lies 1.3 meV per atom lower than it would if its stress were linear in the strain, so the stresses give no reliable elastic constants. That can happen where a strain lets an open shell's orbitals or spins settle into another state, or where the crystal is near an instability.", "A linear fit to the stresses all the same gives, in GPa, C₁₁ = 222, C₁₂ = 150, C₄₄ = 27.9 (atoms relaxed under strains of about 2%). Hill's mean of those gives a bulk modulus of 174 GPa and a shear modulus of 31.1 GPa. These numbers may be far off, and don't count as results."]}, "run_times": {"this_calculation": ["The learned potential PET-OMat, finite-difference Hessian to precondition DFT's relaxation, 5 runs (8 atoms): 1 to 20 s each on 4 vCPUs (AMD EPYC), summing to 54 s.", "VASP, SCAN relaxation in a fixed cell for the elastic constants, 3 runs (8 atoms, 13×13×13 k-mesh, spin-polarised, 6 steps): 2.5 to 2.8 h each on 32 vCPUs (AMD EPYC), summing to 7.9 h.", "VASP, SCAN relaxation in a fixed cell for the elastic constants (8 atoms, 13×13×13 k-mesh, spin-polarised, 1 step): 27 min on 16 vCPUs (AMD EPYC).", "VASP, SCAN relaxation in a fixed cell for the elastic constants, with its SCF unconverged, 2 runs (8 atoms, 13×13×13 k-mesh, spin-polarised): 3.4 to 4.3 h each on 32 vCPUs (Intel Xeon).", "VASP, check of an input that wasn't run for the elastic constants, unfinished: 2 s on 32 vCPUs (AMD EPYC).", "Together these used 508 vCPU-hours."]}}